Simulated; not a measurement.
{"material": "amorphous Fe₃₄Co₂₈P₂₄Si₁₄", "nominal_atomic_percent": {"Co": 28.0, "Fe": 34.0, "P": 24.0, "Si": 14.0}, "how_its_cells_were_made": "The learned potential PET-OMat-S 1.0 cooled 4 melts of about 100 atoms (starting temperature 1500 to 1700 K) at 16 to 19 K/ps, with its pressure corrected to DFT's, to 45% of their starting temperature, and then to 300 K in a few ps. VASP, in r²SCAN at one k-point, with collinear spin from a ferromagnetic start, then relaxed each glass's atoms and volume at 0 K. So fast a quench leaves more disorder than a real glass has, and the composition may really crystallise or unmix.", "cell": "Number 2 of 4. One cell's values scatter about the glass's.", "atoms_in_the_cell": {"Co": 28, "Fe": 34, "P": 24, "Si": 14}, "structure": {"method": "A learned potential's quench, relaxed in r²SCAN by VASP.", "cubic_cell_side_angstrom": 10.474, "positions_angstrom": {"Co": [[6.77, 9.08, 5.09], [0.76, 9.91, 2.46], [2.97, 5.48, 8.94], [9.13, 5.27, 5.23], [6.85, 0.26, 8.7], [10.26, 9.33, 0.16], [6.11, 6.92, 9.64], [1.16, 5.98, 2.64], [9.32, 9.9, 8.23], [2.74, 4.06, 6.9], [8.02, 7.35, 6.47], [3.88, 7.12, 2.71], [9.02, 6.49, 2.85], [4.94, 5.58, 4.37], [3.25, 2.88, 3.59], [8.58, 6.41, 8.79], [5.08, 4.55, 7.91], [6.44, 9.99, 1.12], [1.99, 1.71, 7.66], [0.28, 8.3, 6.52], [7.4, 4.68, 3.63], [8.89, 0.29, 2.0], [3.03, 8.07, 7.18], [0.19, 0.49, 6.17], [4.26, 4.44, 1.73], [9.01, 1.26, 9.87], [5.65, 8.23, 7.34], [5.9, 2.64, 4.29]], "Fe": [[8.78, 1.79, 7.26], [1.28, 4.59, 4.87], [1.79, 7.97, 1.35], [6.27, 2.27, 7.02], [4.68, 9.53, 2.99], [6.64, 4.94, 5.92], [0.81, 2.25, 2.75], [7.07, 4.57, 9.75], [6.36, 5.92, 1.66], [2.5, 6.97, 4.86], [3.96, 9.39, 0.42], [2.24, 0.37, 4.3], [0.61, 4.06, 0.74], [2.85, 0.7, 2.03], [9.18, 8.89, 4.03], [1.44, 9.83, 8.61], [4.08, 10.36, 8.12], [1.88, 7.66, 9.43], [5.32, 2.87, 9.96], [0.49, 5.19, 8.62], [5.01, 1.75, 1.76], [8.2, 0.8, 4.94], [10.05, 2.74, 4.98], [8.37, 4.47, 1.44], [10.22, 6.6, 0.39], [4.22, 9.47, 5.43], [7.25, 2.09, 0.93], [8.34, 2.41, 3.14], [7.9, 7.65, 0.66], [3.18, 1.39, 10.06], [4.04, 1.55, 5.93], [8.64, 4.14, 7.59], [0.9, 1.57, 0.25], [3.9, 6.89, 0.33]], "P": [[10.03, 8.17, 2.02], [4.81, 5.05, 10.12], [5.17, 7.73, 4.43], [4.7, 3.75, 5.83], [6.2, 3.59, 2.25], [10.29, 0.6, 4.0], [4.47, 1.02, 3.86], [5.57, 8.03, 1.38], [1.91, 5.86, 0.43], [9.31, 4.76, 9.95], [2.48, 8.73, 3.39], [2.98, 5.15, 3.46], [2.67, 2.93, 1.34], [4.2, 8.14, 8.98], [7.44, 2.47, 8.95], [0.11, 1.19, 8.46], [9.87, 6.25, 6.96], [8.79, 9.5, 6.21], [5.24, 0.57, 10.14], [5.95, 0.05, 6.61], [8.17, 9.86, 10.37], [9.51, 2.45, 1.15], [6.68, 6.12, 7.72], [1.86, 9.99, 0.35]], "Si": [[7.54, 8.44, 8.54], [0.4, 3.36, 7.11], [7.4, 6.85, 4.36], [1.99, 3.46, 9.25], [10.0, 4.43, 3.2], [6.83, 0.18, 3.22], [7.87, 3.13, 5.45], [0.16, 6.9, 4.58], [1.79, 6.23, 7.02], [4.3, 6.24, 6.56], [2.23, 10.07, 6.48], [1.84, 2.37, 5.42], [4.05, 2.48, 8.08], [10.17, 7.94, 8.83]]}}, "density": {"method": "The volume that VASP's r²SCAN gave after the learned potential's quench.", "known_error": "Against 31 measured amorphous metals it was 3% high on average, and its root-mean-square error in a change was 9%.", "g_per_cm3": 6.77}}